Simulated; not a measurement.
{"formula": "NbAs", "space_group": "P6_3/mmc", "property": "electric field gradients and quadrupole couplings", "method": {"name": "r²SCAN", "program": "dft", "known_error": "In our tests on 74 crystals, 83 quadrupole couplings of various elements lay typically 10% from the measured ones, and within 25% four times in five, though small ones can be far off."}, "notes": ["The gradients are for atoms at rest. Vzz is the tensor's principal value of largest size. A coupling is the size of eQVzz/h, for the isotope's tabulated quadrupole moment Q (Stone, IAEA, INDC(NDS)-0833, 2021)."], "caution": "Some of these results are doubtful; see the notes after them.", "values": {"sites": {"Nb": {"Vzz_1e21_V_per_m2": -2.4, "asymmetry": 0.0, "isotope": "93Nb", "quadrupole_coupling_size_MHz": 18.5, "highest_NQR_line_MHz": 3.09}, "As": {"Vzz_1e21_V_per_m2": -2.23, "asymmetry": 0.0, "Vzz_axis": "along c", "isotope": "75As", "quadrupole_coupling_size_MHz": 16.7, "highest_NQR_line_MHz": 8.37}}}, "structure": {"cell": {"a": 3.412, "c": 6.974}, "sites": [["Nb", "2a", 0, 0, 0], ["As", "2c", "1/3", "2/3", 0.25]], "relaxed_in": "r²SCAN", "starting_structure": "a calculated one from the Alexandria database"}, "ground_state": {"method": "r²SCAN", "program": "dft", "energy_above_hull_meV_per_atom": 77, "magnetic_order": "none"}, "notes_on_the_results": {"notes": ["By Löwdin's projections, As's p orbital along the axis of Vzz holds 1.25 electrons, and the two across it 1.18 each on average. These counts move charge from anions to cations, so they compare only between sites with like neighbours, and to about 0.03 electron. In our tests an imbalance of under 0.2 electron followed the gradient poorly.", "At Nb, a coarser mesh of k-points may change the gradient by up to a quarter, or by 0.04 × 10²¹ V/m² where it is small.", "The remaining notes are on the crystal's structure and ground state.", "The crystal lies 77 meV per atom above another structure of this formula, a measured one (COD 1537320) in space group I4_1md."]}, "run_times": {"this_property": ["r²SCAN single point with electric field gradients (4 atoms, 17,424 k-points): 11 s on 16 vCPUs (AMD EPYC).", "r²SCAN single point with electric field gradients (4 atoms, 6,912 k-points): 15 s on 4 vCPUs (AMD EPYC).", "r²SCAN single point (4 atoms, 3,610 k-points): 14 s on 4 vCPUs (AMD EPYC).", "Together these used 4.9 vCPU-minutes."]}}